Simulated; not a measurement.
{"formula": "Pd2Pt6Cu", "space_group": "P-6m2", "property": "relaxed structure and formation energy", "method": {"name": "r²SCAN", "program": "dft", "known_error": "On alloys and other crystals with few anions or none in our tests, it missed measured formation enthalpies by 0.05 eV per atom and volumes by 1.5% on average. Its competing phases and elements may have used any of our builds. Put on one zero, their energies agreed within 0.13 meV per atom in nine of ten, but about one magnetic run in fifty ended in another state."}, "notes": ["A learned potential took the relaxation's first steps, and DFT finished it. No distortion of lower symmetry was looked for, except any that an order of spins or orbitals brings, so the crystal may be unstable against one.", "The values with spin–orbit coupling rest on a further run, with no atom moved. All the others leave it out.", "The hull is built from a list of measured and predicted phases of these elements, in the same method. Most of those were relaxed by a learned potential and then loosely by DFT, which in a few left the potential's cell as it was.", "In our tests the cohesive energies of 22 transition metals missed by 0.4 eV per atom on average, and a compound carries its elements' errors in proportion.", "The states at the Fermi level are averaged over about 0.1 eV.", "A label such as Pt1 counts that element's sites, in the structure's order.", "The formation energy is relative to fcc Pd (ferromagnetic in r²SCAN, unlike the real metal; the moments lower that metal by about 10 meV per Pd atom), fcc Pt and fcc Cu."], "structure": {"cell": {"a": 2.718, "c": 21.14}, "sites": [["Pd", "2g", 0, 0, 0.3272], ["Pt", "2g", 0, 0, 0.1007], ["Pt", "2h", "1/3", "2/3", 0.2156], ["Pt", "2h", "1/3", "2/3", 0.4381], ["Cu", "1c", "1/3", "2/3", 0]], "relaxed_in": "r²SCAN", "before_relaxation": {"source": "a calculated one from the Alexandria database", "space_group": "P-6m2", "cell": {"a": 2.741, "c": 21.398}, "sites": [["Pd", "2g", 0, 0, 0.3272], ["Pt", "2g", 0, 0, 0.1012], ["Pt", "2h", "1/3", "2/3", 0.216], ["Pt", "2h", "1/3", "2/3", 0.438], ["Cu", "1c", "1/3", "2/3", 0]]}}, "values": {"formation_energy_eV_per_atom": -0.018, "energy_above_hull_meV_per_atom": 68, "cohesive_energy_eV_per_atom": 5.15, "band_gap_eV": 0.0, "states_at_fermi_level_per_eV_per_atom": 1.12, "unenhanced_sommerfeld_coefficient_mJ_per_K2_per_mol_of_atoms": 2.63, "density_g_per_cm3": 17.77, "volume_Å3_per_atom": 15.02, "magnetic_order": "none", "formation_energy_with_spin_orbit_eV_per_atom": -0.018, "band_gap_with_spin_orbit_eV": 0.0, "states_at_fermi_level_with_spin_orbit_per_eV_per_atom": 1.15, "dimensions_of_bonding": 3, "is_polar": false, "nearest_neighbours_Å": {"Pt–Pt": 2.62, "Pt–Cu": 2.64, "Pd–Pd": 2.72}, "neighbours": {"Pd": "6 Pd at 2.72 Å and 6 Pt (3 at 2.82 and 3 at 2.83 Å) [anticuboctahedron]", "Pt1": "3 Cu at 2.64 Å and 9 Pt (6 at 2.72 and 3 at 2.89 Å) [anticuboctahedron]", "Pt2": "9 Pt (6 at 2.72 and 3 at 2.89 Å) and 3 Pd at 2.83 Å [anticuboctahedron]", "Pt3": "7 Pt (1 at 2.62 and 6 at 2.72 Å) and 3 Pd at 2.82 Å", "Cu": "6 Pt at 2.64 Å and 6 Cu at 2.72 Å [anticuboctahedron]"}, "lowest_mixture_of_other_formulas": [{"formula": "Pd2Pt5Cu", "space_group": "I4/mmm", "share_of_atoms": 0.667, "formation_energy_eV_per_atom": -0.095, "structure_is_from": "Alexandria"}, {"formula": "Pd4Pt15Cu", "space_group": "P4/mmm", "share_of_atoms": 0.238, "formation_energy_eV_per_atom": -0.051, "structure_is_from": "Alexandria"}, {"formula": "PdPt9Cu2", "space_group": "P4/mmm", "share_of_atoms": 0.095, "formation_energy_eV_per_atom": -0.105, "structure_is_from": "Alexandria"}], "energy_above_that_mixture_meV_per_atom": 68}, "notes_on_the_results": {"notes": ["Another structure of this formula, one from Alexandria in space group P4_2/mnm, lies 49 meV per atom below the crystal. That structure has a formation energy of −0.067 eV per atom and 14.8 Å³ per atom, and is listed with 18 atoms in its primitive cell. On its own mesh of k-points, that structure's gap is zero in r²SCAN.", "Weak moments appear on a coarse mesh of k-points, but not on the finest."]}, "run_times": {"relaxation_and_ground_state": ["The learned potential PET-MAD, first guess at the structure, which DFT may not use (9 atoms): 15 s on 4 vCPUs (AMD EPYC).", "r²SCAN single point, 11 runs: from 37 s (9 atoms, 338 k-points, light settings) to 2.9 min (9 atoms, 972 k-points, spin-polarised) on 4 vCPUs (Intel Xeon), summing to 14 min.", "r²SCAN single point, 4 runs (18 atoms, 196 k-points, spin-polarised, light settings): 63 s to 2.8 min each on 16 vCPUs (Intel Xeon), summing to 6.9 min.", "r²SCAN relaxation, 2 runs (9 atoms): 21 s (972 k-points, 4 steps) and 35 s (392 k-points, spin-polarised, 5 steps) on 16 vCPUs (Intel Xeon).", "r²SCAN single point with band energies (9 atoms, 392 k-points, bands at 183 k-points): 22 s on 16 vCPUs (Intel Xeon).", "r²SCAN single point with density of states (9 atoms, 242 k-points, 1,936-point k-mesh for the density of states): 58 s on 4 vCPUs (Intel Xeon).", "r²SCAN+SOC single point with density of states (9 atoms, 242 k-points, 1,936-point k-mesh for the density of states): 49 s on 16 vCPUs (Intel Xeon).", "Together these used 3.4 vCPU-hours."]}}